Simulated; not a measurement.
{"material": "amorphous Zn₄₀Sn₃₉Mg₂₁ oxide", "family": "amorphous oxide semiconductors", "design": {"base": "Zn", "second": "Mg", "second_percent": 21, "third": "Sn", "third_percent": 39, "fourth": null, "fourth_percent": 0}, "nominal_atomic_percent": {"Mg": 8.79, "O": 58.16, "Sn": 16.32, "Zn": 16.74}, "method": "One cell of this glass, which learned potentials quenched from the melt and DFT then relaxed. One cell's values scatter about the glass's. Springs kept the hot anions from pairing. So fast a quench leaves more disorder than a real glass has, and the composition may really crystallise or unmix. VASP then calculated the cells in r²SCAN+rVV10 at one k-point, without spin. A cell counts as relaxed if no force is over 0.15 eV/Å. A learned potential proposes how the ions follow a strain or a field, and directions in which it slides are pinned. That can leave one cell's modulus a fifth too high. The moduli are Voigt's averages, an upper bound. Neighbours are counted within 1.32 times the cation's usual distance to its three nearest anions, and their means are over the cations. The mean bond length averages each kind of bond's median. The formation energy is from the elements' crystals and molecules, whose runs had their own cutoff and k-meshes, with no correction. The electrons' responses are plain r²SCAN's. ε∞ is from our DFT code, by perturbation theory on a 3×3×3 mesh, with the cells as VASP had relaxed them. The ions' part of κ is VASP's, with Born charges from a finite field at one k-point. The spectrum is VASP's, of independent electrons on a 3×3×3 mesh, with the empty bands raised by HSE06's shift. Tauc's line is fitted where α is 30,000 to 200,000 per cm, and no gap is given where it ends well below the cells' lowest transitions. The index is at 633 nm, from our DFT code's ε∞, with that spectrum's dispersion.", "check_against_measurements": {"summary": "Against measurements on dense films and bulk glasses of oxides and oxynitrides, this method's mean error, and its root-mean-square error in a change, were: density 1% low and 5% (45 cases); Young's modulus 18% low and 21% (29 cases); index 1% high and 3% (34 cases); dielectric constant κ 3% low and 37% (76 cases); Tauc gap 13% low and 23% (31 cases, and 1 with no value). Over amorphous materials of all sorts, they were 1% high and 2% for 50 bond lengths, and 1% high and 13% for 53 coordination numbers. No formation energy or thermal conductivity was compared. Those cases had ε∞ from VASP's finite field at one k-point, so the index and κ with our DFT code's ε∞ haven't been compared with measurements.", "properties": {"density": {"bar": "met", "least_change_taken_as_resolved": "12%"}, "Young's modulus": {"bar": "missed, with an error in a change of 21% (23% among films), against a bar of 11% and 64% for predicting no change", "least_change_taken_as_resolved": "26%"}, "refractive index": {"bar": "missed, with an error in a change of 4.1% among films, against a bar of 3.5% and 19% for predicting no change", "least_change_taken_as_resolved": "7%"}, "dielectric constant κ": {"bar": "missed, with an error in a change of 37% (45% among films), against a bar of 15% and 90% for predicting no change", "least_change_taken_as_resolved": "57%"}, "mean bond length": {"bar": "missed, with an error in a change of 2.7% among films, against a bar of 2% and 22% for predicting no change", "least_change_taken_as_resolved": "4%"}, "mean coordination number": {"bar": "missed, with an error in a change of 13% (15% among films), against a bar of 10% and 69% for predicting no change", "least_change_taken_as_resolved": "17%"}}}, "atoms_in_the_cell": {"Mg": 9, "O": 58, "Sn": 16, "Zn": 17}, "density_g_per_cm3": 5.52, "youngs_modulus_gpa": 103.751, "mean_coordination": 4.976, "mean_bond_length_angstrom": 2.04, "formation_energy_ev_per_atom": -1.888, "static_dielectric_constant": 11.504, "refractive_index": 2.012, "bulk_modulus_gpa": 89.806, "shear_modulus_gpa": 39.677, "electronic_dielectric_constant": 3.87, "hse06_gap_between_levels_at_gamma_ev": 2.609, "failures": [], "structure_from_the_learned_potential": {"cubic_cell_side_angstrom": 10.788, "positions_angstrom": {"Mg": [[3.009, 10.221, 9.178], [8.891, 1.768, 10.085], [10.639, 4.369, 10.679], [1.566, 9.955, 6.716], [4.955, 5.525, 2.425], [6.893, 10.297, 10.619], [2.53, 6.584, 0.936], [1.515, 4.513, 2.648], [9.781, 8.139, 6.921]], "O": [[7.482, 4.667, 7.181], [4.63, 10.251, 10.407], [6.937, 9.851, 8.639], [3.167, 5.709, 9.94], [2.431, 0.44, 5.208], [3.252, 3.55, 5.027], [1.435, 10.772, 10.377], [0.241, 9.094, 8.088], [10.143, 2.473, 0.749], [9.88, 4.413, 2.877], [7.569, 1.086, 5.223], [8.465, 9.836, 3.36], [6.274, 10.266, 1.814], [2.653, 8.297, 10.507], [3.266, 1.933, 0.764], [7.588, 6.6, 4.561], [5.233, 1.474, 3.25], [2.343, 0.842, 7.897], [10.293, 1.307, 4.434], [1.447, 3.099, 10.157], [4.631, 5.254, 6.88], [1.957, 5.958, 7.142], [2.983, 7.655, 5.028], [4.83, 5.795, 4.321], [0.464, 0.09, 2.08], [3.341, 10.278, 2.351], [8.458, 9.383, 6.146], [0.911, 5.51, 1.041], [10.544, 8.674, 0.515], [3.341, 4.654, 1.731], [1.272, 3.1, 6.944], [10.077, 7.168, 3.179], [9.567, 3.967, 5.598], [1.952, 7.879, 2.513], [8.825, 10.669, 0.043], [7.915, 3.449, 9.957], [9.087, 5.793, 0.052], [10.269, 4.567, 8.605], [6.211, 1.609, 0.196], [4.471, 7.302, 1.722], [6.754, 8.192, 10.766], [7.476, 1.838, 7.801], [6.712, 3.85, 4.842], [1.46, 5.521, 4.349], [3.027, 8.988, 7.572], [6.132, 7.595, 6.585], [10.307, 6.505, 5.861], [7.99, 2.092, 2.441], [4.812, 1.552, 6.062], [5.293, 9.305, 4.604], [6.577, 5.919, 9.438], [4.591, 3.447, 9.247], [10.12, 1.01, 8.794], [8.629, 7.153, 8.22], [4.778, 7.625, 8.932], [0.395, 9.142, 5.285], [6.553, 4.945, 1.626], [1.217, 2.56, 2.651]], "Sn": [[7.881, 2.893, 6.161], [10.407, 9.985, 9.7], [2.925, 2.059, 6.4], [9.907, 2.446, 2.845], [1.232, 1.576, 0.823], [8.387, 5.208, 8.967], [7.093, 0.531, 3.315], [3.282, 3.83, 10.678], [3.173, 5.581, 5.493], [4.684, 0.648, 1.339], [6.268, 5.662, 5.783], [0.307, 4.847, 6.811], [6.783, 7.876, 8.568], [9.291, 5.652, 4.272], [1.02, 7.561, 4.24], [4.69, 8.278, 0.03]], "Zn": [[7.511, 0.014, 7.101], [7.142, 8.553, 4.961], [5.053, 2.933, 4.579], [0.886, 2.023, 8.533], [7.245, 6.345, 0.584], [4.803, 5.399, 8.788], [3.88, 8.488, 3.239], [7.059, 3.25, 1.033], [4.36, 8.52, 6.293], [10.318, 6.847, 1.187], [1.708, 9.374, 1.252], [1.309, 0.708, 3.735], [9.614, 10.348, 4.895], [4.325, 0.184, 4.626], [6.235, 2.514, 9.173], [2.672, 7.291, 8.593], [9.497, 9.801, 1.75]]}}, "structure_relaxed_by_dft": {"cubic_cell_side_angstrom": 10.774, "positions_angstrom": {"Mg": [[3.003, 10.211, 9.166], [8.87, 1.757, 10.065], [10.617, 4.359, 10.671], [1.571, 9.953, 6.702], [4.958, 5.52, 2.423], [6.875, 10.286, 10.602], [2.53, 6.572, 0.937], [1.528, 4.496, 2.658], [9.776, 8.128, 6.918]], "O": [[7.486, 4.674, 7.164], [4.615, 10.242, 10.401], [6.925, 9.846, 8.622], [3.176, 5.702, 9.937], [2.432, 0.454, 5.211], [3.246, 3.549, 5.022], [1.421, 10.753, 10.36], [0.262, 9.073, 8.075], [10.12, 2.458, 0.743], [9.867, 4.406, 2.866], [7.551, 1.08, 5.218], [8.442, 9.801, 3.364], [6.259, 10.244, 1.806], [2.64, 8.281, 10.49], [3.254, 1.927, 0.76], [7.58, 6.592, 4.537], [5.22, 1.474, 3.243], [2.339, 0.848, 7.897], [10.282, 1.304, 4.432], [1.436, 3.102, 10.147], [4.63, 5.248, 6.869], [1.961, 5.948, 7.149], [2.983, 7.648, 5.024], [4.823, 5.796, 4.313], [0.46, 0.077, 2.079], [3.327, 10.266, 2.35], [8.458, 9.37, 6.147], [0.921, 5.486, 1.046], [10.522, 8.655, 0.507], [3.351, 4.642, 1.734], [1.271, 3.102, 6.931], [10.069, 7.168, 3.173], [9.564, 3.955, 5.586], [1.956, 7.856, 2.503], [8.805, 10.656, 0.045], [7.904, 3.444, 9.945], [9.072, 5.781, 0.057], [10.254, 4.563, 8.595], [6.196, 1.612, 0.198], [4.467, 7.288, 1.717], [6.748, 8.188, 10.751], [7.477, 1.844, 7.798], [6.709, 3.845, 4.834], [1.452, 5.513, 4.352], [3.032, 8.993, 7.558], [6.134, 7.587, 6.572], [10.292, 6.501, 5.855], [7.975, 2.071, 2.441], [4.822, 1.558, 6.068], [5.303, 9.304, 4.588], [6.561, 5.91, 9.427], [4.551, 3.419, 9.201], [10.094, 0.998, 8.772], [8.622, 7.154, 8.217], [4.768, 7.624, 8.913], [0.405, 9.142, 5.273], [6.565, 4.937, 1.648], [1.214, 2.548, 2.646]], "Sn": [[7.878, 2.891, 6.155], [10.382, 9.963, 9.681], [2.934, 2.068, 6.411], [9.89, 2.44, 2.842], [1.226, 1.571, 0.818], [8.374, 5.208, 8.959], [7.074, 0.515, 3.313], [3.273, 3.82, 10.663], [3.171, 5.575, 5.489], [4.673, 0.654, 1.342], [6.266, 5.658, 5.771], [0.306, 4.843, 6.804], [6.772, 7.869, 8.555], [9.284, 5.648, 4.259], [1.025, 7.557, 4.233], [4.679, 8.27, 0.028]], "Zn": [[7.482, 0.024, 7.073], [7.16, 8.538, 4.941], [5.045, 2.937, 4.564], [0.868, 2.028, 8.521], [7.232, 6.348, 0.599], [4.79, 5.396, 8.775], [3.884, 8.479, 3.239], [7.064, 3.246, 1.035], [4.366, 8.512, 6.288], [10.311, 6.833, 1.185], [1.695, 9.355, 1.248], [1.312, 0.688, 3.731], [9.604, 10.334, 4.892], [4.321, 0.192, 4.631], [6.219, 2.521, 9.164], [2.653, 7.286, 8.576], [9.47, 9.782, 1.747]]}}, "run_times": ["r²SCAN response to a field in our DFT code, 4 runs (100 to 103 atoms): 26 to 31 s each on one H100."]}